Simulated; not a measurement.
{"material": "amorphous Si₈₉Zr₁₁ oxide", "family": "silicate glasses and oxynitrides", "design": {"base": "Si", "second": "Zr", "second_percent": 11, "third": null, "third_percent": 0, "fourth": null, "fourth_percent": 0, "nitrogen": 0}, "nominal_atomic_percent": {"O": 66.67, "Si": 29.67, "Zr": 3.67}, "method": "One cell of this glass, which learned potentials quenched from the melt and DFT then relaxed. One cell's values scatter about the glass's. Springs kept the hot anions from pairing. So fast a quench leaves more disorder than a real glass has, and the composition may really crystallise or unmix. VASP then calculated the cells in r²SCAN+rVV10 at one k-point, without spin. A cell counts as relaxed if no force is over 0.15 eV/Å. A learned potential proposes how the ions follow a strain or a field, and directions in which it slides are pinned. That can leave one cell's modulus a fifth too high. The moduli are Voigt's averages, an upper bound. Neighbours are counted within 1.32 times the cation's usual distance to its three nearest anions, and their means are over the cations. The mean bond length averages each kind of bond's median. The formation energy is from the elements' crystals and molecules, whose runs had their own cutoff and k-meshes, with no correction. The electrons' responses are plain r²SCAN's. The spectrum is of independent electrons on a finer mesh, with the empty bands raised by HSE06's shift. Tauc's line is fitted where α is 30,000 to 100,000 per cm, and no gap is given where it ends well below the cells' lowest transitions. The index is at 633 nm, from ε∞ in a finite field, with that spectrum's dispersion.", "check_against_measurements": {"summary": "Against measurements on dense films and bulk glasses of oxides and oxynitrides, this method's mean error, and its root-mean-square error in a change, were: density 1% low and 5% (45 cases); Young's modulus 18% low and 21% (29 cases); index 1% high and 3% (34 cases); dielectric constant κ 3% low and 37% (76 cases); Tauc gap 13% low and 23% (31 cases, and 1 with no value). Over amorphous materials of all sorts, they were 1% high and 2% for 50 bond lengths, and 1% high and 13% for 53 coordination numbers. No formation energy or thermal conductivity was compared.", "properties": {"density": {"bar": "met", "least_change_taken_as_resolved": "12%"}, "Young's modulus": {"bar": "missed, with an error in a change of 21% (23% among films), against a bar of 11% and 64% for predicting no change", "least_change_taken_as_resolved": "26%"}, "refractive index": {"bar": "missed, with an error in a change of 4.1% among films, against a bar of 3.5% and 19% for predicting no change", "least_change_taken_as_resolved": "7%"}, "dielectric constant κ": {"bar": "missed, with an error in a change of 37% (45% among films), against a bar of 15% and 90% for predicting no change", "least_change_taken_as_resolved": "57%"}, "Tauc gap": {"bar": "missed, with an error in a change of 23%, against a bar of 9% and 39% for predicting no change", "least_change_taken_as_resolved": "26%"}, "mean bond length": {"bar": "missed, with an error in a change of 2.7% among films, against a bar of 2% and 22% for predicting no change", "least_change_taken_as_resolved": "4%"}, "mean coordination number": {"bar": "missed, with an error in a change of 13% (15% among films), against a bar of 10% and 69% for predicting no change", "least_change_taken_as_resolved": "17%"}}}, "atoms_in_the_cell": {"O": 66, "Si": 29, "Zr": 4}, "density_g_per_cm3": 2.434, "youngs_modulus_gpa": 54.909, "mean_coordination": 4.03, "mean_bond_length_angstrom": 1.661, "formation_energy_ev_per_atom": -3.053, "bulk_modulus_gpa": 36.333, "shear_modulus_gpa": 21.997, "failures": [], "structure_from_the_learned_potential": {"cubic_cell_side_angstrom": 11.498, "positions_angstrom": {"O": [[1.337, 8.711, 6.683], [10.302, 8.818, 7.446], [7.529, 1.208, 2.597], [0.554, 2.701, 0.596], [4.385, 3.724, 3.625], [4.913, 0.732, 1.91], [10.966, 5.836, 8.337], [3.875, 7.927, 6.35], [7.308, 4.194, 7.023], [8.08, 11.245, 9.668], [8.126, 8.345, 4.843], [8.841, 6.21, 6.084], [2.705, 3.259, 10.648], [0.028, 5.544, 2.631], [11.342, 10.491, 5.456], [9.569, 3.812, 2.757], [0.748, 0.295, 10.285], [2.604, 5.728, 3.207], [5.175, 7.957, 1.31], [5.99, 3.004, 1.522], [9.058, 9.817, 2.912], [6.966, 1.809, 8.395], [6.98, 3.74, 3.884], [3.78, 1.177, 8.489], [10.8, 8.781, 1.317], [5.237, 2.517, 6.621], [10.747, 7.883, 5.112], [1.251, 9.732, 2.799], [9.479, 5.77, 0.947], [2.944, 2.611, 1.721], [2.783, 9.993, 5.0], [5.529, 10.979, 9.109], [4.242, 3.794, 8.637], [4.912, 7.502, 3.992], [2.671, 0.347, 0.586], [1.546, 7.428, 1.537], [6.895, 0.809, 0.159], [6.423, 9.471, 3.15], [6.107, 6.413, 6.095], [9.688, 0.437, 6.692], [11.403, 3.339, 9.158], [1.437, 9.586, 0.12], [7.7, 6.54, 8.248], [3.068, 10.529, 9.895], [3.523, 10.237, 7.421], [3.775, 5.487, 5.439], [2.685, 0.406, 3.212], [9.496, 7.4, 10.335], [9.103, 10.679, 0.474], [1.921, 3.621, 4.583], [7.219, 6.258, 11.155], [0.509, 4.104, 6.74], [1.899, 4.937, 0.881], [7.686, 1.845, 5.855], [8.31, 8.184, 1.012], [9.363, 1.597, 11.033], [7.862, 10.967, 4.81], [2.656, 2.682, 6.831], [5.695, 5.408, 2.118], [0.563, 1.57, 5.843], [3.848, 9.591, 2.691], [1.936, 5.045, 8.882], [7.248, 11.027, 7.228], [9.244, 6.368, 3.491], [4.076, 5.573, 10.56], [10.043, 1.206, 4.285]], "Si": [[3.988, 2.536, 7.661], [3.236, 4.496, 9.707], [3.327, 1.045, 1.871], [4.675, 6.842, 5.455], [9.284, 7.209, 4.851], [3.964, 11.093, 8.705], [6.909, 0.173, 8.666], [9.317, 9.383, 1.394], [11.305, 9.017, 6.185], [8.642, 6.876, 0.098], [0.894, 8.894, 1.458], [2.025, 3.357, 0.619], [7.822, 9.636, 3.915], [1.361, 2.975, 5.96], [8.366, 0.345, 11.143], [5.103, 8.589, 2.79], [0.474, 4.589, 8.299], [1.478, 5.924, 2.081], [2.623, 10.299, 3.449], [2.866, 9.192, 6.387], [3.169, 4.6, 4.218], [5.783, 3.977, 2.836], [10.848, 0.551, 5.518], [6.324, 1.419, 1.54], [1.952, 10.954, 10.959], [7.398, 5.821, 6.851], [9.939, 5.343, 2.437], [6.793, 2.673, 7.005], [8.175, 0.257, 6.152]], "Zr": [[8.536, 2.445, 3.714], [5.424, 6.252, 0.395], [11.212, 1.954, 10.515], [9.597, 7.2, 8.403]]}}, "structure_relaxed_by_dft": {"cubic_cell_side_angstrom": 11.511, "positions_angstrom": {"O": [[1.334, 8.721, 6.697], [10.308, 8.843, 7.462], [7.532, 1.203, 2.609], [0.552, 2.689, 0.612], [4.393, 3.73, 3.617], [4.918, 0.734, 1.895], [10.977, 5.848, 8.33], [3.87, 7.936, 6.343], [7.317, 4.205, 7.026], [8.1, 11.276, 9.669], [8.15, 8.372, 4.858], [8.84, 6.218, 6.08], [2.688, 3.257, 10.657], [0.025, 5.557, 2.634], [11.342, 10.496, 5.462], [9.577, 3.823, 2.774], [0.771, 0.295, 10.27], [2.599, 5.735, 3.216], [5.187, 7.974, 1.319], [6.004, 3.008, 1.525], [9.059, 9.838, 2.909], [6.966, 1.821, 8.395], [6.993, 3.752, 3.885], [3.802, 1.169, 8.485], [10.811, 8.789, 1.326], [5.242, 2.526, 6.615], [10.764, 7.885, 5.128], [1.258, 9.743, 2.802], [9.478, 5.769, 0.954], [2.955, 2.616, 1.719], [2.766, 10.016, 5.019], [5.549, 10.984, 9.117], [4.247, 3.783, 8.654], [4.928, 7.496, 3.992], [2.655, 0.345, 0.6], [1.549, 7.436, 1.538], [6.917, 0.821, 0.158], [6.427, 9.487, 3.173], [6.109, 6.432, 6.115], [9.705, 0.446, 6.702], [11.411, 3.342, 9.156], [1.429, 9.601, 0.122], [7.719, 6.548, 8.261], [3.099, 10.545, 9.923], [3.527, 10.236, 7.441], [3.786, 5.488, 5.439], [2.7, 0.407, 3.223], [9.508, 7.403, 10.362], [9.106, 10.677, 0.464], [1.939, 3.612, 4.587], [7.215, 6.257, 11.174], [0.504, 4.1, 6.732], [1.895, 4.938, 0.887], [7.702, 1.858, 5.86], [8.315, 8.185, 1.024], [9.394, 1.593, 11.053], [7.875, 10.995, 4.813], [2.651, 2.684, 6.853], [5.697, 5.419, 2.111], [0.572, 1.562, 5.846], [3.853, 9.595, 2.72], [1.933, 5.038, 8.876], [7.256, 11.057, 7.227], [9.253, 6.391, 3.49], [4.058, 5.573, 10.569], [10.052, 1.204, 4.292]], "Si": [[3.996, 2.534, 7.662], [3.228, 4.49, 9.71], [3.33, 1.046, 1.873], [4.681, 6.848, 5.46], [9.295, 7.223, 4.857], [3.982, 11.098, 8.717], [6.92, 0.182, 8.67], [9.325, 9.388, 1.397], [11.314, 9.024, 6.199], [8.64, 6.876, 0.108], [0.893, 8.903, 1.462], [2.022, 3.356, 0.624], [7.835, 9.658, 3.925], [1.368, 2.971, 5.961], [8.386, 0.344, 11.152], [5.115, 8.599, 2.805], [0.471, 4.592, 8.291], [1.478, 5.932, 2.084], [2.625, 10.313, 3.463], [2.864, 9.202, 6.399], [3.177, 4.603, 4.218], [5.795, 3.987, 2.835], [10.864, 0.547, 5.523], [6.334, 1.42, 1.541], [1.962, 10.962, 10.972], [7.405, 5.833, 6.857], [9.947, 5.355, 2.446], [6.798, 2.685, 7.003], [8.192, 0.27, 6.155]], "Zr": [[8.543, 2.446, 3.725], [5.411, 6.271, 0.391], [11.244, 1.953, 10.522], [9.61, 7.216, 8.428]]}}, "run_times": ["melt and quench on the learned potential PET-MAD-S 1.6 (with VASP's single points, to correct its pressure), 6 runs (99 to 102 atoms): 2,711 to 7,871 s each on 4 vCPUs (AMD EPYC, Intel Xeon).", "r²SCAN+rVV10 relaxation in VASP, 6 runs (99 to 102 atoms): 196 to 1,051 s each on 16 vCPUs (AMD EPYC, Intel Xeon).", "r²SCAN response to a field in VASP, 4 runs (99 to 102 atoms): 935 to 2,505 s each on 16 vCPUs (AMD EPYC, Intel Xeon).", "r²SCAN response to a field in VASP (again, by damped steps, as the Born charges had missed their sum rule) (102 atoms): 3,181 s on 16 vCPUs (AMD EPYC).", "r²SCAN+rVV10 force constants in VASP, 4 runs (99 to 102 atoms): 437 to 1,153 s each on 16 vCPUs (AMD EPYC, Intel Xeon).", "r²SCAN+rVV10 elastic constants in VASP, 6 runs (99 to 102 atoms): 756 to 1,212 s each on 16 vCPUs (AMD EPYC, Intel Xeon).", "HSE06 levels in VASP, 4 runs (99 to 102 atoms): 103 to 196 s each on 16 vCPUs (AMD EPYC, Intel Xeon).", "r²SCAN optical spectrum in VASP, 4 runs (99 to 102 atoms): 530 to 930 s each on 16 vCPUs (AMD EPYC, Intel Xeon)."]}